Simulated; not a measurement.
{"property": "capture of carriers at a defect's level", "host": "anatase TiO₂", "formula": "TiO2", "space_group": "I4_1/amd", "defect": "N on a site of O", "symbol": "N_O", "level": "(+7/+6)", "series": ["Capture at the levels of N_O in anatase TiO₂", "Capture at the (+7/+6) level of N_O in anatase TiO₂, alone and with a neighbouring defect", "Capture at the (+7/+6) level of defects on a site of O in anatase TiO₂", "Capture at the (+7/+6) level of N on an anion's site, in several hosts"], "method": "Every value is calculated by DFT, and not measured, in our plane-wave PAW DFT code. Each is under its method's name: the screened hybrid HSE06; DD-r²SCAN, which is r²SCAN with a share of 1/ε∞ = 0.166 of unscreened exact exchange; the middle-range hybrid HISS; or plain r²SCAN, whose gap is too narrow. The cell has 162 sites, on r²SCAN's lattice, with one mean-value k-point and smooth cutoffs centred on 510 eV (HSE06 and HISS) and 540 eV (DD-r²SCAN and r²SCAN). Each charge's start came from a search of many sites, shapes and spins in r²SCAN and HSE06, on an earlier build. HSE06 relaxed those starts. To find two states that a downhill path joins, one charge's structure is then given the other charge and relaxed. Each method relaxed both states at those spins, and followed each along the line through the minima, with closed shells kept unpolarised. Lower electronic states were searched for at both minima's structures, and not at the other points. The points take a looser SCF tolerance than the default, which moved a test's energy by under 0.2 meV. Where the carrier leaves its orbital on the defect, the difference of the two curves is extended as a straight line. Levels have Kumagai and Oba's correction (Phys. Rev. B 89, 195205), and count from that method's own band edges. The ions beyond the cell are added, as a second vibration that a point charge displaces, to the relaxation energies, Huang–Rhys factors, light, barriers and cross-sections. Cross-sections follow Alkauskas, Yan and Van de Walle (Phys. Rev. B 90, 075202), on each method's anharmonic curves. All take HSE06's electron–phonon coupling with the bands within 26 meV of the edge, uncorrected for the cell's charge, and a point charge's Sommerfeld factor at HSE06's harmonic mean mass. That analysis is by our own code. There is no spin–orbit coupling, dispersion term, vibrational entropy or narrowing of the gap by vibrations.", "lab_check": {"result": "This kind missed most of the marks that were set before it was compared with measurements. Only its levels passed. The figures are HSE06's, mostly for Si, Ge and GaN, and no gate oxide or silicon nitride was checked.", "levels": "Passed in HSE06 and DD-r²SCAN, and missed in the other two. 55 of 57 were found, and missed by 0.13 eV on average (10% of the gap), and by up to 0.67. DD-r²SCAN's missed by 0.13, HISS's by 0.18 and r²SCAN's by 0.28. Differences within a host missed by 0.14 eV, which is 90% of their mean size, though those over 0.2 eV had the right sign in 93% of pairs. The only three in oxides (Ga₂O₃ and ZnO) were all about 0.4 eV too shallow (34 to 71% of their depth). HSE06's gaps of GaN and AlN are 8% too narrow, and the other hybrids' 5 to 16% too wide. Oxides' gaps may be further off.", "relaxation_energies": "Missed. 20 were too large by 0.17 eV on average (53% of the measured mean), as an offset and not a factor, and the other hybrids' were larger still. In GaN about 0.07 eV of that comes from how the measured ones are defined. Changes within a host were good to 28%, and those over 0.1 eV had the right sign in 96% of pairs. Ten phonon energies were 37% too low, largely as they leave out the ions beyond the cell.", "light": "Missed. All 16 energies were too low, by 0.45 eV on average (17%; DD-r²SCAN's missed by 12% and HISS's by 11%) and by up to 1.3 in ZnO, though changes over 0.2 eV within a host all had the right sign. Ten widths in GaN were within 11% on average, but their order was unreliable.", "cross_sections": "Missed badly. 30 of 44 got a value. The 16 that release under three times their relaxation energy were off by a median factor of 10, and by up to 10⁵. The other 14 were off by a median factor of about 6,000, and by up to 10¹⁰ or more, nearly all too low, as were all 7 at attractive centres.", "barriers": "Missed. The cross-sections' own had a value for only 11, which missed by 0.02 eV on average, or as much as their size. Of the 16 classical barriers on the curves, 8 were under 0.1 eV, and the rest were 0.12 to 2.3 eV. So a high barrier or a small cross-section here doesn't show that the real capture is slow."}, "known_error": "A random sample, of 69 levels of 25 defects, was repeated in HSE06 in a cell about twice as large, at one k-point. In gaps over 2 eV the levels moved by 0.3% of the gap on average, the relaxation energies by 1.5% of their mean and the barriers by 5% of theirs. In narrower gaps those were 1.3%, 7% and 27%, the last mostly in a few cases. Cross-sections typically moved under twofold, but at worst by over 10⁵ (in Ge). By the later, fuller set of those repeats, about one in nine distances between the minima, and one in seven Huang–Rhys factors, moved by 10% or more. Searching 26 crossings in all coordinates changed their barriers by about 20% of their mean, and lowered 5 by over 0.1 eV. In a small cell, VASP's HSE06 repeated 172 sums of the two relaxation energies to 0.3% of their mean in the wider gaps, and to 0.5% in the narrower. In one more it ended in another electronic state, and was 55% higher. A barrier that rests on an extended curve is rough. Searching 61 defects again, with three times the random moves, found a lower state at 7 of their 183 stable charges (4%).", "definitions": "Q is the mass-weighted distance along the straight line from the higher charge's minimum (x = 0) to the lower's (x = 1). A charge's relaxation energy is its energy at the other's structure above its own minimum. Its phonon energy is from the cell's curvature along Q about that minimum, and its Huang–Rhys factor counts the phonons in its relaxation. A barrier on the curves is the least classical energy at which the two states meet, with the carrier at its band's edge. Tunnelling or a crossing off the line can make a real activation energy far lower, and a repulsive centre's field adds to it. Marcus's is (released − λ)²/4λ, for the mean relaxation energy λ, where the two are within twofold. A capture is inverted if it releases more than the final charge's relaxation energy. Light's energies are vertical ones, between the level and that band's edge. They're given where they lie in the gap and both charges keep the carrier on the defect, and don't show that it glows. A width is at half height, for a Gaussian. It takes one vibration along the line for all those in the cell, and so is narrower than they would give wherever soft and stiff ones both take part. A cross-section is for direct capture by many phonons alone, into one final structure, and is the coefficient over √(3kT/m), with the density-of-states mass. It leaves out capture through excited or hydrogen-like states, other vibrations, Auger capture and light, so a real one can be far larger. The carrier is taken to be in its band, though many oxides trap holes by themselves. A host's atom between the sites, with an empty site beside it, has sometimes just swung aside by about 1 Å, with its bonds whole. A small v is a vacancy.", "notes_with_values_in_HSE06_unless_they_name_another_method": ["In this host HSE06 traps a hole with no defect, about 0.51 eV from its band's edge. So a defect binds one only by as much as its level is deeper than that.", "Some of these results are doubtful; see the notes after them."], "band_gap_eV": {"HSE06": 3.68, "DD-r²SCAN": 3.97, "HISS": 4.47, "r²SCAN": 2.52}, "level_above_valence_band_eV": {"HSE06": 1.96, "DD-r²SCAN": 1.95, "HISS": 2.33, "r²SCAN": 1.04}, "distance_between_the_minima_u½Å": {"HSE06": 4.51, "DD-r²SCAN": 4.48, "HISS": 4.46, "r²SCAN": 2.5}, "longest_move_of_an_atom_Å": {"HSE06": 0.6, "DD-r²SCAN": 0.63, "HISS": 0.55, "r²SCAN": 0.23}, "part_of_each_relaxation_energy_from_ions_beyond_the_cell_eV": 0.24, "states": [{"charge": 7, "net_spin_μB": 0, "structure_in_HSE06": "One O lies between the sites, with 1 N at 1.20 Å, 4 O at 2.15 to 2.59 Å and 1 Ti at 2.23 Å. One N lies between the sites, with 3 O at 1.20 to 1.25 Å and 1 Ti at 2.67 Å. A 3-fold site of O is empty, 1.48 Å from the O and 2.20 Å from the N. A 3-fold site of O is empty, 1.48 Å from the O and 2.20 Å from the N. The two empty sites are 2.79 Å apart. Those two atoms are 1.20 Å apart. Of the host's other atoms, these have drawn apart: Ti–O from 1.99 to 2.62 Å, Ti–O from 1.99 to 2.62 Å, O–Ti from 1.93 to 2.78 Å and Ti–O from 1.93 to 2.78 Å.", "relaxation_energy_eV": {"HSE06": 1.96, "DD-r²SCAN": 1.92, "HISS": 2.14, "r²SCAN": 1.55}, "phonon_energy_meV": {"HSE06": 27, "DD-r²SCAN": 27, "HISS": 28, "r²SCAN": 46}, "Huang_Rhys_factor": {"HSE06": 65.0, "DD-r²SCAN": 64.0, "HISS": 70.0, "r²SCAN": 31.0}}, {"charge": 6, "net_spin_μB": 1, "structure_in_HSE06": "One N lies between the sites, with 3 O at 1.29 to 1.32 Å and 1 Ti at 2.70 Å. A 3-fold site of O is empty, 2.21 Å from the N. Of the host's other atoms, these have drawn apart: Ti–O from 1.93 to 2.61 Å and Ti–O from 1.93 to 2.86 Å.", "relaxation_is_a_rough_one_from_an_extended_curve_in": "HSE06 and r²SCAN", "relaxation_energy_eV": {"HSE06": 1.77, "DD-r²SCAN": 1.73, "HISS": 1.78, "r²SCAN": 1.86}, "phonon_energy_meV": {"HSE06": 36, "DD-r²SCAN": 37, "HISS": 36, "r²SCAN": 54}, "Huang_Rhys_factor": {"HSE06": 45.0, "DD-r²SCAN": 43.0, "HISS": 45.0, "r²SCAN": 32.0}}], "electron_capture": {"reaction": "N_O(+7) + e⁻ → N_O(+6)", "centre": "attractive", "energy_released_eV": {"HSE06": 1.72, "DD-r²SCAN": 2.02, "HISS": 2.14, "r²SCAN": 1.49}, "barrier_rests_on_an_extended_curve_in": "HSE06, DD-r²SCAN and r²SCAN", "barrier_on_the_curves_eV": {"HSE06": 0.0, "DD-r²SCAN": 0.05, "HISS": 0.07, "r²SCAN": 0.02}, "Marcus's_barrier_eV": {"HSE06": 0.0, "DD-r²SCAN": 0.01, "HISS": 0.0, "r²SCAN": 0.01}, "emitted_light_eV": {"DD-r²SCAN": 0.29, "HISS": 0.36}, "absorbed_light_that_frees_the_carrier_eV": {"DD-r²SCAN": 3.94, "HISS": 4.28}, "doubts_on_the_cross_section": "The coupling along the line is very weak, as it is where symmetry forbids it, so other vibrations, or a band just past the edge, may carry the capture.", "direct_multiphonon_cross_section_at_300_K_cm²": {"HSE06": 1.2e-14, "DD-r²SCAN": 5.1e-15, "HISS": 3.3e-15}, "its_range_among_the_hybrids_in_decades": 0.6, "in_HSE06": {"coupling_eV_per_u½Å": 0.0039, "coupling_taken_at": "N_O(+6)", "Sommerfeld_factor_at_300_K": 19.0, "coefficient_at_300_K_cm³_per_s": 1.6e-07, "cross_section_cm²": {"150 K": 2.9e-14, "450 K": 7.1e-15}, "its_activation_energy_near_300_K_eV": -0.03}}, "hole_capture": {"reaction": "N_O(+6) + h⁺ → N_O(+7)", "centre": "repulsive", "energy_released_eV": {"HSE06": 1.96, "DD-r²SCAN": 1.95, "HISS": 2.33, "r²SCAN": 1.04}, "barrier_rests_on_an_extended_curve_in": "r²SCAN", "barrier_on_the_curves_eV": {"HSE06": 0.0, "DD-r²SCAN": 0.0, "HISS": 0.01, "r²SCAN": 0.07}, "Marcus's_barrier_eV": {"HSE06": 0.0, "DD-r²SCAN": 0.0, "HISS": 0.02, "r²SCAN": 0.07}, "emitted_light_eV": {"HISS": 0.19}, "absorbed_light_that_frees_the_carrier_eV": {"DD-r²SCAN": 3.68, "HISS": 4.11}, "no_cross_section": "No usable electron–phonon coupling was obtained."}, "agreement_between_methods": {"the_level_lies": {"in the gap's upper half": "HSE06 and HISS", "in the gap's lower half": "DD-r²SCAN and r²SCAN"}, "the_lower_barrier_on_the_curves_is": {"neither, within 0.05 eV or both too high": "HSE06 and DD-r²SCAN", "the hole's": "HISS", "the electron's": "r²SCAN"}, "the_electron's_capture_is": {"not inverted": "HSE06 and r²SCAN", "inverted": "DD-r²SCAN and HISS"}, "the_hole's_capture_is": {"not inverted": "HSE06 and r²SCAN", "inverted": "DD-r²SCAN and HISS"}, "range_of_λ_among_the_hybrids_as_percent_of_its_mean": 7}, "atoms_in_HSE06": {"orbital_that_takes_the_carrier": "By Löwdin's projections at x = 0.5 and one k-point, which can make like atoms differ, it has 37% on N1 (mostly p), 20% on O1 (mostly p), 14% on O3 (mostly p) and 14% on O2 (mostly p), and 1% on the half of the atoms that is furthest from the defect.", "bonds_and_near_distances_that_change_most_Å_from_+7_to_+6": ["O4–Ti8 2.780 → 2.188", "Ti1–O1 3.145 → 2.615", "Ti4–O1 2.990 → 2.505", "Ti1–N1 3.039 → 2.804", "Ti6–O3 2.618 → 2.403", "Ti7–O2 2.618 → 2.445"], "columns": "atom | place at x = 0, in Å from the defect's middle | move to x = 1, in Å | moments at x = 0 and 1, in μB | Bader charges likewise", "nearest_atoms": ["O1 | 0.04 -0.04 0.00 | -0.33 -0.42 -0.27 | 0.00 0.17 | -0.59 -0.75", "N1 | -0.81 0.81 0.00 | -0.05 -0.19 0.14 | 0.00 0.43 | 1.02 0.76", "O2 | -2.03 0.55 0.04 | -0.15 0.00 0.12 | 0.00 0.14 | -0.64 -0.77", "O3 | -0.55 2.03 -0.04 | 0.07 -0.22 -0.23 | 0.00 0.15 | -0.64 -0.77", "O4 | -1.95 -1.44 -1.62 | -0.35 0.03 -0.23 | 0.00 0.01 | -1.17 -1.22", "O5 | 1.43 1.95 1.62 | -0.03 -0.07 -0.04 | 0.00 0.00 | -1.17 -1.17", "Ti1 | -2.72 -1.56 0.02 | 0.04 0.05 -0.03 | 0.00 0.00 | 2.37 2.38", "Ti2 | 1.56 2.71 -0.02 | -0.06 -0.04 -0.02 | 0.00 0.00 | 2.37 2.38", "Ti3 | 1.38 0.44 2.63 | 0.00 -0.02 0.00 | 0.00 0.00 | 2.42 2.41", "Ti4 | -0.44 -1.38 -2.63 | -0.11 0.04 0.03 | 0.00 0.01 | 2.42 2.43", "Ti5 | 1.61 -1.61 0.00 | -0.09 0.04 -0.06 | 0.00 0.00 | 2.37 2.37", "O6 | 1.40 -1.25 1.83 | -0.03 0.01 -0.03 | 0.00 0.00 | -1.22 -1.23", "O7 | 1.25 -1.40 -1.83 | 0.00 -0.05 -0.10 | 0.00 0.01 | -1.22 -1.22", "Ti6 | -0.57 2.47 -2.62 | 0.00 -0.02 0.04 | 0.00 0.01 | 2.42 2.43", "Ti7 | -2.47 0.57 2.62 | 0.01 -0.01 -0.03 | 0.00 0.01 | 2.42 2.43", "Ti8 | -4.59 -1.33 -2.48 | 0.18 0.00 0.04 | 0.00 0.00 | 2.43 2.45"]}, "curves_in_HSE06": {"columns": "x | Q in u½Å | the cell's energy in eV above its own minimum, of N_O(+7) | of N_O(+6). Brackets mark a point that the curve leaves out, as one charge's electrons are changing their state there or before it, and a dash one that wasn't obtained.", "points": ["-1.06 | -4.78 | 2.604 | –", "-0.80 | -3.62 | 1.419 | (2.637)", "-0.55 | -2.49 | 0.628 | (2.095)", "-0.29 | -1.29 | 0.156 | (1.699)", "0.00 | 0.00 | 0.000 | (1.442)", "0.17 | 0.75 | 0.048 | 1.207", "0.33 | 1.50 | 0.189 | 0.907", "0.50 | 2.26 | 0.423 | 0.585", "0.67 | 3.01 | 0.754 | 0.292", "0.83 | 3.76 | 1.184 | 0.080", "1.00 | 4.51 | 1.717 | 0.000", "1.23 | 5.53 | 2.582 | 0.173", "1.41 | 6.37 | (3.395) | 0.623", "1.60 | 7.24 | (4.289) | 1.424", "1.80 | 8.10 | – | 2.630"]}, "host_crystal": {"primitive_cell_Å": ["-3.7775 0.0000 0.0000", "0.0000 -3.7775 0.0000", "1.8888 1.8888 4.7904"], "supercell_matrix": [[2, -1, 2], [1, -2, -2], [4, 1, 1]], "nearest_image_Å": 12.8, "means_over_directions_in_r²SCAN": {"optical_permittivity": 6.02, "static_permittivity": 47.8, "mean_longitudinal_optical_phonon_meV": 100}, "masses_of_one_band_and_valley_in_HSE06": {"electron": {"density_of_states": 0.86, "harmonic_mean": 0.61}, "hole": {"density_of_states": 1.5, "harmonic_mean": 1.4}}}, "notes_on_the_results": {"notes_with_values_in_HSE06_unless_they_name_another_method": ["In N_O(+7), N has left its site.", "The search for starts, in HSE06 or r²SCAN, met a state well under its own lowest N_O(+7), at this charge or another, in which the host had rearranged further or another defect had formed. That state wasn't taken as a start.", "In N_O(+6), N has left its site.", "N_O(+6) is never the lowest charge (a negative U), by at least 0.48 eV: +7 and +5 are equal at 1.48 eV from the valence band's edge.", "In HSE06, DD-r²SCAN, HISS and r²SCAN the charge correction of N_O(+7) is large or fits poorly, so the level is less sure.", "In HSE06, DD-r²SCAN, HISS and r²SCAN the charge correction of N_O(+6) is large or fits poorly, so the level is less sure.", "In HSE06 and DD-r²SCAN an atom moves by over 0.6 Å, so one straight vibration describes the change only roughly.", "In r²SCAN an atom ended over 0.25 Å from its start, so the values are for another structure than HSE06's.", "In r²SCAN the curves leave out one or more points at or between the minima, from where the energy or slope breaks from their trend, so barriers beyond that are less sure."]}, "run_times": ["HSE06 relaxation and search for lower electronic states in our DFT code, 3 runs (162 atoms): 26 to 51 s each on one H100.", "HSE06 in our DFT code: both charges' relaxations, the points of both curves, and the searches for lower electronic states (162 atoms): 235 s on one H100.", "HSE06 relaxation of the perfect supercell, and band edges in the primitive cell, in our DFT code (162 atoms): 15 s on one H100.", "HSE06 electron–phonon couplings with the band edges in our DFT code (162 atoms): 168 s on one H100.", "DD-r²SCAN in our DFT code: both charges' relaxations, the points of both curves, and the searches for lower electronic states (162 atoms): 299 s on one H100.", "DD-r²SCAN relaxation of the perfect supercell, and band edges in the primitive cell, in our DFT code (162 atoms): 18 s on one H100.", "HISS in our DFT code: both charges' relaxations, the points of both curves, and the searches for lower electronic states (162 atoms): 256 s on one H100.", "HISS relaxation of the perfect supercell, and band edges in the primitive cell, in our DFT code (162 atoms): 43 s on one H100.", "r²SCAN in our DFT code: both charges' relaxations, the points of both curves, and the searches for lower electronic states (162 atoms): 1,177 s on 32 vCPUs (AMD EPYC 9755).", "r²SCAN relaxation of the perfect supercell, and band edges in the primitive cell, in our DFT code (162 atoms): 27 s on 32 vCPUs (AMD EPYC 9755)."]}